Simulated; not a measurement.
{"film": "amorphous In–Ga–Zn oxide (In:Ga:Zn = 10:1:1)", "defect": "an oxygen vacancy", "method": "Plane-wave PAW DFT in VASP 6.6.1, with the potentials In_d, Ga_d_GW, Zn, O and H, at 450 eV, in a periodic amorphous cell of about 72 metal atoms, made self-consistent at the one k-point (¼, ¼, ¼). Each run begins with a rough one in PBEsol, which in a charged cell gives a BRMIX warning, as it starts from neutral atoms. Every run is a single point at a structure that r²SCAN relaxed in our DFT code, in a cell that a learned potential had quenched. A defect's structure is a minimum from a search about one site. It needn't be the lowest there, nor its charge the stable one. The cell has one defect for about 100 O, and a uniform background cancels any charge. Its O are matched to the perfect film's by the least movement, which also names any vacant site, and a distance from the defect is from the nearest of that site and its H. The O K edge is the absorption of X-rays by one O's 1s electron, in the dipole approximation, as the mean of three polarisations. The cell is made self-consistent, without spin, with a whole 1s electron or half of one taken from that O and from the cell, in the meta-GGA r²SCAN or LAK. With that density held, the empty levels are found at four special k-points. A line's energy is its level, plus the cost in total energy of the whole hole in the same functional, plus one constant for each method, which puts crystalline ZnO's highest peak at 537.6 eV, the median of seven published spectra, which span 1.1 eV. Lines are Gaussians, 1 eV wide at half height, and there are no vibrations or excitations of a second electron. Everything is for 528 to 548 eV. The edge is where the cross-section first reaches 0.25 Mb, the mean energy is weighted by it, and a peak is a maximum that stands out by 3% of the highest. An initial-state shift is the depth of r²SCAN's 1s level with no hole, less the mean in the perfect cell. For that, the levels of the half of the atoms that lie furthest from the defect are aligned with the perfect cell's. The O is the hydroxyl's, or at a vacancy the one within 4 Å whose level the vacancy changes most, up or down. It's compared with the O at the same site of the perfect film. A film's spectrum would be the mean over all its O. The initial-state shifts aren't corrected for the charged defect's periodic images or background. In, Ga and Zn count as bonded to O within 2.65, 2.35 and 2.5 Å, and to H within 2.45, 2.2 and 2.25, and H to O within 1.3.", "film's_making": "The film is modelled by 7 cubic, periodic and stoichiometric cells of 177 atoms, with no surface and no hydrogen of their own. A learned potential cooled each from a melt, at 30 K/ps from 1,900 to 700 K, at no pressure. Most compositions were cooled more slowly, but those like this one then tend to crystallise. 1 more of this film's cells was dropped for beginning to crystallise. r²SCAN relaxed the cells to zero pressure, though a cube keeps a shear stress of about 1 GPa, and aged them: it put a vacancy (neutral, and +2) or a proton at each O, or a hydride beside each metal atom, relaxed, undid that and relaxed again, and kept any form that was over 0.04 eV lower with no O–O or metal–metal bond. A wider search can still find lower ones. A sputtered or ALD film isn't made so, and its structure may differ.", "known_errors": "At three sites in r²SCAN with a whole hole, a 3×3×3 mesh in place of the four k-points changed the cross-section by 1% on average, and moved the edge and peaks by at most 0.1 eV, though a faint peak can come or go. No larger cell was tried, and no second code has repeated a spectrum.", "lab_check": "Six measured peaks of crystalline β-Ga₂O₃, In₂O₃ and Mg(OH)₂ were compared with our nearest ones. On the scale that we had fixed beforehand, from the highest peaks of ZnO and MgO, r²SCAN's with a whole hole were 1.0 eV off on average, or 30% of the peaks' spacing, which misses our bar of 15%. That matched different peaks of MgO, so after seeing the spectra we set the scale here on ZnO alone. On it the miss is 0.5 eV (15%) with a whole hole in either functional, which is no fresh test. Half a hole does as well on the oxides, but gives no separate first peak in the hydroxide. The heights weren't checked, and we found no measured spectrum of a film like these or of a defect.", "series": "O K edges: oxygen vacancies in amorphous In–Ga–Zn oxide (In:Ga:Zn = 10:1:1)", "cell": {"name": "cell 7, site 153", "atoms_with_no_defect": "In60 Ga6 Zn6 O105", "side_Å": 13.43, "film's_density_g/cm³": 6.57}, "charge": "+2", "metals_about_the_vacant_site_in_the_perfect_film": "In2Zn", "atoms_within_4_Å_of_the_defect_or_described_below,_by_their_numbers_in_this_cell,_xyz_in_Å": "the vacant site: 0.00 0.00 0.00; O 100: 1.48 -0.25 -1.13; Zn 69: 1.78 1.34 -0.09; In 26: -0.35 -0.66 -2.15; O 171: -2.20 -0.22 -1.40; In 29: -1.12 -1.33 2.30; O 170: 2.35 0.61 1.69; Ga 64: 2.13 -1.99 -0.81; O 115: 0.90 2.89 -0.94; O 101: -2.15 2.35 0.11; O 106: 0.53 -2.58 -1.96; O 86: -0.68 1.39 -3.04; O 93: -0.43 0.43 3.36; O 110: -1.20 -3.01 1.11; In 19: -0.51 3.49 0.60; In 36: -2.43 1.84 -1.90; O 95: 1.52 -3.33 0.42; O 76: 0.90 -2.11 2.97; O 155: -2.98 -0.44 2.39; O 175: 0.70 3.17 2.31", "about_this_form": ["The perfect film here is a lower form of the cell, to which the search for this defect led."], "O": "atom 100", "is": "the most changed O within 4 Å", "neighbours_(and_how_many_O_each_metal_has)": "Ga at 1.88 Å (5 O), Zn at 1.93 Å (4 O), In at 2.13 Å (5 O)", "from_the_defect_Å": 1.88, "in_the_perfect_film": "Ga at 1.91 Å (5 O), Zn at 2.05 Å (5 O), In at 2.31 Å (6 O), In at 2.57 Å (6 O)", "moved_from_there_Å": 0.87, "initial-state_shift_in_r²SCAN_eV": 0.3, "of_which_the_change_from_the_perfect_film_eV": 0.5, "absorption_in_the_perfect_film": {"cross-section_in_Mb_at_every_0.5_eV_from_528_eV": {"r²SCAN, whole hole": "0.00 0.00 0.00 0.00 0.01 0.03 0.08 0.19 0.37 0.62 1.02 1.32 1.10 0.71 0.61 0.65 0.64 0.67 0.74 0.78 0.80 0.72 0.60 0.52 0.47 0.46 0.49 0.47 0.41 0.34 0.30 0.29 0.32 0.33 0.33 0.36 0.40 0.42 0.41 0.37 0.32", "r²SCAN, half a hole": "0.00 0.00 0.00 0.01 0.03 0.07 0.15 0.25 0.38 0.54 0.88 1.31 1.31 0.90 0.70 0.69 0.73 0.80 0.86 0.97 1.00 0.91 0.79 0.68 0.60 0.63 0.65 0.60 0.53 0.44 0.37 0.37 0.37 0.37 0.39 0.42 0.46 0.48 0.45 0.39 0.35", "LAK, whole hole": "0.00 0.00 0.00 0.00 0.01 0.04 0.09 0.21 0.38 0.66 1.06 1.27 1.01 0.66 0.58 0.64 0.62 0.63 0.71 0.76 0.77 0.69 0.57 0.50 0.46 0.44 0.46 0.47 0.41 0.36 0.32 0.31 0.33 0.33 0.33 0.36 0.39 0.40 0.39 0.36 0.31"}, "peaks_in_eV_(and_Mb)": {"r²SCAN, whole hole": "533.5 (1.32), 537.9 (0.80), 546.5 (0.42)", "r²SCAN, half a hole": "533.7 (1.40), 537.8 (1.01), 540.9 (0.66), 546.4 (0.48)", "LAK, whole hole": "533.4 (1.27), 537.8 (0.78), 541.2 (0.47), 546.4 (0.40)"}, "edge_eV": {"r²SCAN, whole hole": 531.69, "r²SCAN, half a hole": 531.51, "LAK, whole hole": 531.64}, "mean_energy_eV": {"r²SCAN, whole hole": 538.29, "r²SCAN, half a hole": 538.45, "LAK, whole hole": 538.28}}, "absorption_with_the_defect": {"cross-section_in_Mb_at_every_0.5_eV_from_528_eV": {"r²SCAN, whole hole": "0.00 0.00 0.00 0.00 0.00 0.02 0.06 0.16 0.33 0.53 0.72 0.88 1.11 1.24 1.03 0.71 0.58 0.68 0.74 0.62 0.50 0.45 0.51 0.55 0.48 0.41 0.40 0.44 0.47 0.48 0.50 0.43 0.36 0.35 0.37 0.38 0.37 0.38 0.42 0.44 0.40", "r²SCAN, half a hole": "0.00 0.00 0.00 0.00 0.01 0.04 0.11 0.22 0.36 0.52 0.63 0.72 0.94 1.26 1.28 0.93 0.80 0.91 0.91 0.75 0.61 0.62 0.68 0.64 0.55 0.50 0.52 0.57 0.59 0.62 0.57 0.48 0.44 0.44 0.43 0.42 0.41 0.45 0.49 0.47 0.42", "LAK, whole hole": "0.00 0.00 0.00 0.00 0.01 0.03 0.08 0.19 0.38 0.58 0.76 0.91 1.11 1.17 0.92 0.65 0.58 0.68 0.71 0.59 0.48 0.44 0.48 0.51 0.45 0.39 0.38 0.42 0.46 0.48 0.49 0.43 0.36 0.35 0.37 0.37 0.36 0.38 0.41 0.42 0.38"}, "peaks_in_eV_(and_Mb)": {"r²SCAN, whole hole": "534.4 (1.24), 536.9 (0.74), 539.4 (0.56), 542.9 (0.50)", "r²SCAN, half a hole": "534.7 (1.34), 536.7 (0.94), 539.0 (0.68), 542.5 (0.62), 547.1 (0.49)", "LAK, whole hole": "534.3 (1.19), 536.8 (0.72), 539.4 (0.51), 542.9 (0.50), 547.3 (0.42)"}, "edge_eV": {"r²SCAN, whole hole": 531.79, "r²SCAN, half a hole": 531.61, "LAK, whole hole": 531.68}, "mean_energy_eV": {"r²SCAN, whole hole": 538.58, "r²SCAN, half a hole": 538.74, "LAK, whole hole": 538.5}}, "change_from_the_perfect_film_eV": {"edge": {"r²SCAN, whole hole": 0.1, "r²SCAN, half a hole": 0.1, "LAK, whole hole": 0.04}, "mean energy": {"r²SCAN, whole hole": 0.28, "r²SCAN, half a hole": 0.3, "LAK, whole hole": 0.22}}, "run_times": ["r²SCAN ground state, with core levels and field gradients, in VASP, 2 runs (176 to 177 atoms): 786 to 838 s each on 16 vCPUs (AMD EPYC).", "r²SCAN single point with a core hole, and its absorption at that density, in VASP, 2 runs (176 to 177 atoms): 2,307 to 4,181 s each on 16 vCPUs (AMD EPYC, Intel Xeon).", "r²SCAN single point with half a core hole, and its absorption at that density, in VASP, 2 runs (176 to 177 atoms): 2,591 to 2,657 s each on 16 vCPUs (AMD EPYC, Intel Xeon).", "LAK single point with a core hole, and its absorption at that density, in VASP, 2 runs (176 to 177 atoms): 2,791 to 3,747 s each on 16 vCPUs (AMD EPYC).", "LAK ground state, with core levels and field gradients, in VASP, 2 runs (176 to 177 atoms): 774 to 780 s each on 16 vCPUs (AMD EPYC, Intel Xeon)."]}